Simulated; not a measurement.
{"formula": "Tl3Bi3PaSe8", "space_group": "R-3m", "property": "refractive index and optical absorption", "method": {"name": "r²SCAN+rVV10 by independent particles, moved to HSE06's gap, without excitons, local fields, phonons or spin–orbit coupling", "program": "dft", "known_error": "In our test on PbTe, whose gap spin–orbit coupling nearly closes, this method falsely made it a solar cell of 28% efficiency."}, "notes": ["Spin–orbit coupling, which is left out, splits a partly filled f shell, and may change the gap and this spectrum markedly.", "The onsets share the error of HSE06's gap. We have no test on such magnets, and in our tests on four magnetic dioxides of actinides HSE06 missed the measured gap by 0.3 eV on average.", "The remaining notes are on the crystal's structure and ground state.", "Few compounds of Pa have been made, so a missing competing phase is likelier than usual.", "A partly filled 5f shell has several states in r²SCAN, and a calculation can end in one that is up to 0.1 eV per atom above the lowest, with another gap and another ranking of the magnetic orders.", "r²SCAN puts the filled 5f levels of protactinium too high and the empty ones too low, so the real gap may be much wider than r²SCAN's.", "With spin–orbit coupling a gap in r²SCAN+rVV10 is usually too narrow, so it needn't be nearer the real one than the gap without.", "r²SCAN+rVV10 can choose the wrong magnetic order, or give one to a crystal that really has none."], "caution": "Some of these results are doubtful; see the notes after them.", "values": {"refractive_index_at_long_wavelengths": 3.38, "electronic_permittivity": 11.4, "refractive_index_at_589_nm": 3.87, "refractive_index_at_589_nm_by_polarisation": {"across c": 3.86, "along c": 3.9}, "birefringence_at_long_wavelengths": 0.01, "birefringence_at_589_nm": 0.049, "abbe_number": null, "onset_of_direct_absorption_at_1_per_μm_eV": 1.05, "onset_above_band_gap_eV": 0.0, "onset_of_direct_absorption_at_10_per_μm_eV": 2.51, "direct_absorption_at_589_nm_per_μm": 1.5, "efficiency_of_an_ideal_solar_cell_0.5_μm_thick_by_direct_absorption_percent": 28.5}, "structure": {"cell": {"a": 8.429, "c": 22.819}, "sites": [["Tl", "9d", 0.5, 0, 0.5], ["Bi", "9e", 0.5, 0, 0], ["Pa", "3a", 0, 0, 0], ["Se", "6c", 0, 0, 0.2604], ["Se", "18h", 0.1633, 0.8367, 0.0711]], "relaxed_in": "r²SCAN+rVV10", "starting_structure": "a calculated one from the Alexandria database"}, "ground_state": {"method": "r²SCAN+rVV10", "program": "dft", "energy_above_hull_meV_per_atom": 21, "magnetic_order": "antiferromagnetic"}, "notes_on_the_results": {"notes": ["Spin–orbit coupling takes much of r²SCAN+rVV10's gap, so this spectrum, which lacks it, may be far from the real one.", "Every transition is moved up by 0.70 eV, which makes the least direct gap 1.05 eV, as in HSE06. That is also its band gap.", "The transition across r²SCAN+rVV10's least direct gap is weak: its Kane energy 2|p|²/m is 0.20 eV, as a mean over polarisations (0.29 across c and 0.03 along c). The first transition at that point whose mean Kane energy is 1 eV or more lies 1.27 eV higher.", "Up to 8 eV, the mean ε₂, smoothed by 0.1 eV, has peaks of 2.8 at 1.1 eV and 28 at 3.6 eV.", "Light of 589 nm lies above the direct gap, so the index there is the real part of a complex one, which we haven't tested and which can change fast with the wavelength. The mean index rises by 0.7772 from 656 to 486 nm, for an Abbe number of 3.7, which doesn't count, since the crystal absorbs at or near those wavelengths.", "Sunlight (AM1.5G) offers 45.8 mA/cm² above the band gap of 1.05 eV, of which a film 500 nm thick on a mirror, with no reflection at its front, absorbs 41.1. With only the radiative loss of a perfect absorber with that gap, a film's efficiency would be 28.5%. That is as uncertain as the absorption near the edge.", "The shift exceeds the gap that it corrects, so the strength of the absorption near the edge is uncertain. Where that absorption is strong, the index is uncertain too, even at long wavelengths. In a magnet one shift for all transitions is crude, and those within an ion's own shell, which colour many such crystals, are missing. With Tl, Bi and Pa, spin–orbit coupling could lower the edge by anything from almost nothing to about 1.2 eV, and no value from this spectrum is corrected for that. If p, d or f levels of Tl, Bi and Pa form a band edge, spin–orbit coupling mixes them, which can brighten a weak or forbidden transition, though not one that parity forbids. r²SCAN+rVV10 misplaces the f levels of Pa, so the transitions from or to them are unreliable.", "The remaining notes are on the crystal's structure and ground state.", "The ground state's moments on protactinium are the spins alone, without the orbital moments that spin–orbit coupling brings. The real moments on protactinium, and their order, may be quite different, or they may vanish."]}, "run_times": {"this_property": ["HSE06 single point with band energies, 2 runs (30 atoms, 8 k-points, bands at 6 k-points, spin-polarised): 13 to 23 min each on 32 vCPUs.", "PBEsol+U single point, 2 runs (30 atoms, 4 k-points, spin-polarised): 18 to 46 s each on 4 vCPUs (AMD EPYC).", "PBEsol+U search for the lowest filling of the orbitals (30 atoms, 4 k-points, spin-polarised, light settings): 34 s on 4 vCPUs (AMD EPYC).", "r²SCAN+rVV10 single point with independent-particle optics (30 atoms, 108 k-points, 186 empty bands, k·p interpolation between the k-points, spin-polarised): 3.2 h on 32 vCPUs (AMD EPYC).", "r²SCAN+rVV10 single point with independent-particle optics (30 atoms, 108 k-points, 1 k-point for the optics, 63 empty bands, spin-polarised): 12 min on 16 vCPUs (Intel Xeon).", "Together these used 125 vCPU-hours."]}}